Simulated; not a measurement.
{"formula": "CePtGa3", "space_group": "I4mm", "property": "electron–phonon coupling and superconductivity", "method": {"name": "An attempt at harmonic phonons and their coupling to the electrons by linear response in r²SCAN, without spin–orbit coupling, and then at the isotropic Eliashberg equations, with an assumed μ* of 0.13, the conventional value (arXiv:cond-mat/9604124), which we take at the phonons' root mean square energy", "program": "dft", "known_error": "In our tests on 39 superconductors it gave 0.3 to 5.5 times the measured transition temperature, and typically 1.3 times, on 20 its λ was typically 1.5 times the value inferred from experiment, and a few metals that hardly superconduct, or don't, got transitions of up to 12 K, but no crystal in those tests has f electrons among its bands."}, "notes": ["The remaining notes are on the crystal's structure and ground state.", "r²SCAN leaves the 4f electron of trivalent Ce at the Fermi level, which can make an insulator a metal. A partly filled 4f shell has several states in r²SCAN, and a calculation can end in one that is up to 0.1 eV per atom above the lowest.", "r²SCAN can give a metal moments that are too large, or that the real one lacks, and can choose the wrong order."], "caution": "Some of these results are doubtful; see the notes after them.", "values": {"electron_phonon_coupling_lambda": null, "superconducting_temperature_K": null}, "structure": {"cell": {"a": 4.323, "c": 10.498}, "sites": [["Ce", "2a", 0, 0, 0], ["Pt", "2a", 0, 0, 0.3575], ["Ga", "2a", 0, 0, 0.5901], ["Ga", "4b", 0, 0.5, 0.2391]], "relaxed_in": "r²SCAN", "starting_structure": "a calculated one from the Open Quantum Materials Database"}, "ground_state": {"method": "r²SCAN", "program": "dft", "energy_above_hull_meV_per_atom": 6, "magnetic_order": "antiferromagnetic", "kind_of_order_is_decided_in_this_method": false}, "notes_on_the_results": {"notes": ["No value is given. The ground state has moments, which a run in PBEsol didn't keep, and this calculation is of the crystal without them.", "The run's numbers follow all the same. They may be far off.", "The DFT code relaxed the crystal again in r²SCAN, where its volume is 2.1% smaller. Linear response gave its harmonic phonons and their coupling to the electrons, on a mesh that stands for a supercell 12 Å wide. The electrons' smearing of 0.4 eV, with which the phonons were calculated, can hide a weak charge-density wave. For the sums over the Fermi surface, the phonons and their coupling were interpolated onto a much denser mesh.", "Coupling: λ = 0.35, with 0.76 states per eV per atom at r²SCAN's Fermi level. The phonons that couple have a logarithmic mean of 11.2 meV and a root mean square of 14.1 meV, so λ⟨ω²⟩ = 69 meV². That product goes inversely as the mass of the atoms that move, so it weighs light atoms most, and compares the strength of scattering only between crystals of like masses. The highest phonon is 31.6 meV.", "Phonons under 12.9 meV give half of λ. By wavevector, the 34% of the zone that couples most strongly gives half. The three lowest of the 15 branches give 32%. By the atoms that move, Ce gives 0.11, Pt gives 0.08 and Ga gives 0.16.", "Transition: the isotropic Eliashberg equations give none down to 0.1 K with an assumed repulsion of μ* = 0.13, and 0.20 K with 0.10. The anisotropic equations, which let the gap vary over the Fermi surface as it can in a clean crystal, and follow the density of states away from the Fermi level, give 0.59 K. So large a difference may rest on the coupling between a few states, which the mesh may not resolve.", "The coupling makes the electrons 1 + λ = 1.35 times as heavy, and with that their heat capacity over the temperature is γ = 12.14 mJ/(mol K²) per formula unit. The bands alone give a plasma energy of E = 2.2 eV and a Fermi speed of v = 0.22 × 10⁶ m/s, in the mean over directions. With no isotropic transition, no gap, penetration depth or coherence length is given.", "With an eighth of the points on the mesh for the Fermi surface, λ comes out within 1%. The full mesh's density of states is within 3% of the converged one. The phonons' own mesh wasn't refined. At q = (0.5, 0, 0.5) in the reciprocal axes of the cell that is given, where a distortion would double the primitive cell, the phonons are merely interpolated, so an instability there could be missed.", "r²SCAN treats the f electrons of Ce as ordinary band electrons, which is wrong where they are nearly localised. Their repulsion, which is left out, makes them heavier, and can break pairs or bind them without phonons, so the real heat capacity and transition may be quite different. Spin–orbit coupling is left out, which may matter with Ce and Pt.", "The remaining notes are on the crystal's structure and ground state.", "The crystal lies 6 meV per atom above another structure of this formula, one built by analogy in space group Cmcm.", "The magnetic order is undecided, since the lowest states are too close to rank with confidence."]}, "run_times": {"this_property": ["r²SCAN single point, 2 runs (5 atoms): 9 s (128 k-points) and 20 s (864 k-points) on 4 vCPUs (Intel Xeon).", "r²SCAN relaxation (5 atoms, 400 k-points, 6 steps): 26 s on 4 vCPUs (Intel Xeon).", "r²SCAN DFPT electron–phonon coupling with its ground state, Boltzmann resistivity and Eliashberg equations (5 atoms, 432 k-points, 16-point q-mesh, 8,192-point fine k- and q-mesh): 92 min on 16 vCPUs (AMD EPYC).", "Together these used 24 vCPU-hours."]}}